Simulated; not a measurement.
{"material": "amorphous Hf₅₅La₃₉Zr₆ oxide", "family": "amorphous high-κ oxides", "design": {"base": "Hf", "second": "Zr", "second_percent": 6, "third": "La", "third_percent": 39, "fourth": null, "fourth_percent": 0, "nitrogen": 0}, "nominal_atomic_percent": {"Hf": 19.61, "La": 13.9, "O": 64.35, "Zr": 2.14}, "method": "The learned potential PET-MAD-S 1.6 cooled 6 melts of about 100 atoms (starting temperature 4400 to 4500 K) at 96 to 99 K/ps, with its pressure corrected to DFT's, to 45% of their starting temperature, and then to 300 K in a few ps. r²SCAN+rVV10 then relaxed each glass's atoms and volume at 0 K. Springs kept the hot anions from pairing. So fast a quench leaves more disorder than a real glass has, and the composition may really crystallise or unmix. VASP then calculated the cells in r²SCAN+rVV10 at one k-point, without spin. A cell counts as relaxed if no force is over 0.15 eV/Å. A learned potential proposes how the ions follow a strain or a field, and directions in which it slides are pinned. That can leave one cell's modulus a fifth too high. The moduli are Voigt's averages, an upper bound. Neighbours are counted within 1.32 times the cation's usual distance to its three nearest anions, and their means are over the cations. The mean bond length averages each kind of bond's median. The formation energy is from the elements' crystals and molecules, whose runs had their own cutoff and k-meshes, with no correction. The electrons' responses are plain r²SCAN's. The spectrum is of independent electrons on a finer mesh, with the empty bands raised by HSE06's shift. Tauc's line is fitted where α is 30,000 to 200,000 per cm, and no gap is given where it ends well below the cells' lowest transitions. The index is at 633 nm, from ε∞ in a finite field, with that spectrum's dispersion.", "check_against_measurements": {"summary": "Against measurements on dense films and bulk glasses of oxides and oxynitrides, this method's mean error, and its root-mean-square error in a change, were: density 1% low and 5% (45 cases); Young's modulus 18% low and 21% (29 cases); index 1% high and 3% (34 cases); dielectric constant κ 3% low and 37% (76 cases); Tauc gap 13% low and 23% (31 cases, and 1 with no value). Over amorphous materials of all sorts, they were 1% high and 2% for 50 bond lengths, and 1% high and 13% for 53 coordination numbers. No formation energy or thermal conductivity was compared.", "properties": {"density": {"bar": "met", "least_change_taken_as_resolved": "12%"}, "Young's modulus": {"bar": "missed, with an error in a change of 21% (23% among films), against a bar of 11% and 64% for predicting no change", "least_change_taken_as_resolved": "26%"}, "refractive index": {"bar": "missed, with an error in a change of 4.1% among films, against a bar of 3.5% and 19% for predicting no change", "least_change_taken_as_resolved": "7%"}, "dielectric constant κ": {"bar": "missed, with an error in a change of 37% (45% among films), against a bar of 15% and 90% for predicting no change", "least_change_taken_as_resolved": "57%"}, "Tauc gap": {"bar": "missed, with an error in a change of 23%, against a bar of 9% and 39% for predicting no change", "least_change_taken_as_resolved": "26%"}, "mean bond length": {"bar": "missed, with an error in a change of 2.7% among films, against a bar of 2% and 22% for predicting no change", "least_change_taken_as_resolved": "4%"}, "mean coordination number": {"bar": "missed, with an error in a change of 13% (15% among films), against a bar of 10% and 69% for predicting no change", "least_change_taken_as_resolved": "17%"}}}, "known_limit": "In the comparison with measurements, five of nine films with much La or Zr had a calculated κ of 1.6 to 1.8 times the measured one, though two of LaLuO₃ had a third too little. So a rise in κ that comes from adding either may not be real.", "density_g_per_cm3": {"mean": 7.943, "standard_error": 0.08, "cells": 6}, "youngs_modulus_gpa": {"mean": 117.79, "standard_error": 6.672, "cells": 6}, "refractive_index": {"mean": 2.077, "standard_error": 0.012, "cells": 4}, "static_dielectric_constant": {"mean": 22.311, "standard_error": 1.072, "cells": 4}, "tauc_gap_ev": {"mean": 5.366, "standard_error": 0.044, "cells": 4}, "mean_coordination": {"mean": 6.637, "standard_error": 0.116, "cells": 6}, "mean_bond_length_angstrom": {"mean": 2.276, "standard_error": 0.01, "cells": 6}, "formation_energy_ev_per_atom": {"mean": -3.763, "standard_error": 0.011, "cells": 6}, "reuss_lower_bound_on_youngs_modulus_gpa": 105.783, "neighbours": {"Hf": {"O": {"number": 6.153, "median_distance_angstrom": 2.095}}, "La": {"O": {"number": 7.393, "median_distance_angstrom": 2.505}}, "O": {"Hf": {"number": 1.871, "median_distance_angstrom": 2.095}, "La": {"number": 1.601, "median_distance_angstrom": 2.505}, "Zr": {"number": 0.206, "median_distance_angstrom": 2.137}}, "Zr": {"O": {"number": 6.154, "median_distance_angstrom": 2.137}}}, "spectrum": {"note": "Near and below the gap it includes the defect states that so fast a quench leaves.", "photon_energy_ev": [4.4, 4.9, 5.4, 5.9, 6.4, 6.9, 7.4, 7.9, 8.4], "epsilon_2": [0.0, 0.0, 0.037, 0.446, 1.535, 3.173, 4.449, 4.957, 5.067]}, "notes_on_the_results": {"remarks": ["HSE06's highest filled and lowest empty levels at Γ, which may be a defect's, lie 5.17, 5.08, 5.46, 5.04 eV apart in the cells. It puts the six levels on each side of the gap 1.11 eV further apart, on average, than r²SCAN does.", "Tauc's line is fitted to the cells' mean r²SCAN spectrum of independent electrons, raised by that much, where α is 30,000 to 200,000 cm⁻¹. α first reaches 10,000 cm⁻¹ at 5.55 eV and 100,000 cm⁻¹ at 6.15 eV.", "The cells' own indices are 2.048, 2.069, 2.086, 2.102, and those cells' mean density is 7.883 g/cm³."]}, "run_times": ["melt and quench on the learned potential PET-MAD-S 1.6 (with VASP's single points, to correct its pressure), 6 runs (98 to 101 atoms): 5,364 to 8,869 s each on 4 vCPUs (AMD EPYC, Intel Xeon).", "r²SCAN+rVV10 relaxation in VASP, 6 runs (98 to 101 atoms): 555 to 10,649 s each on 16 vCPUs (AMD EPYC, Intel Xeon).", "r²SCAN response to a field in VASP, 4 runs (98 to 101 atoms): 1,913 to 5,750 s each on 16 vCPUs (AMD EPYC, Intel Xeon).", "r²SCAN+rVV10 force constants in VASP, 4 runs (98 to 101 atoms): 1,807 to 2,393 s each on 16 vCPUs (AMD EPYC, Intel Xeon).", "r²SCAN+rVV10 elastic constants in VASP, 6 runs (98 to 101 atoms): 1,647 to 3,402 s each on 16 vCPUs (AMD EPYC, Intel Xeon).", "HSE06 levels in VASP, 4 runs (98 to 101 atoms): 368 to 1,239 s each on 16 vCPUs (AMD EPYC, Intel Xeon).", "r²SCAN optical spectrum in VASP, 4 runs (98 to 101 atoms): 1,174 to 1,324 s each on 16 vCPUs (AMD EPYC, Intel Xeon)."]}